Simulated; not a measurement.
{"formula": "Mo2Cr4Al3C3", "space_group": "C2/c", "property": "Bader charges", "method": {"name": "r²SCAN, with Bader's analysis of the density", "program": "our DFT code", "known_error": "In our tests on over 100 crystals, our DFT code's and VASP's mean charges of an element differed by 0.01 e in the median, and by about 0.3 e at most, in perchlorates, where our DFT code's match a calculation with all the electrons."}, "notes": ["A Bader charge is not an oxidation state: in a salt it's usually smaller, and in an alloy it also counts how the atoms share the space.", "Our own script averages the atoms' charges, and gives any maximum of the density on a bond between two like atoms of a non-metal or metalloid to those atoms.", "Electrons between the atoms, as in an electride, count as an atom's unless the density has a maximum there.", "The remaining notes are on the crystal's structure and ground state.", "r²SCAN puts the magnetic metals Cr, Fe and Co too low in energy beside many of their compounds, so one that has been made can seem unstable, most of all where that element is among its competing phases.", "r²SCAN can give a metal moments that are too large, or that the real one lacks, and can choose the wrong order."], "structure": {"cell": {"a": 8.78, "b": 5.083, "c": 13.049, "beta": 102.96}, "sites": [["Mo", "8f", 0.0503, 0.0852, 0.9032], ["Cr", "8f", 0.1102, 0.41, 0.0831], ["Cr", "8f", 0.2221, 0.4142, 0.4169], ["Al", "4e", 0, 0.5359, 0.25], ["Al", "8f", 0.1885, 0.1033, 0.2502], ["C", "4c", 0.25, 0.25, 0], ["C", "8f", 0.0857, 0.2537, 0.5005]], "relaxed_in": "r²SCAN", "starting_structure": "a calculated one from the Open Quantum Materials Database"}, "values": {"mean_charges_e": {"Mo": 0.46, "Cr": 0.55, "Al": 0.46, "C": -1.5}, "mean_basin_volumes_Å3": {"Mo": 15.7, "Cr": 11.1, "Al": 12.7, "C": 9.4}}, "ground_state": {"method": "r²SCAN", "program": "our DFT code", "energy_above_hull_meV_per_atom": 29, "magnetic_order": "antiferromagnetic"}, "run_times": {"this_property": ["Our DFT code, r²SCAN single point with Bader charges (48 atoms, 150 k-points, spin-polarised): 2.3 min on 16 vCPUs (AMD EPYC)."]}}